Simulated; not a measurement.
{"formula": "C12H12Br2CdN2O2", "space_group": "P-1", "property": "refractive index and optical absorption", "method": {"name": "r²SCAN+rVV10 by independent particles, moved to HSE06's gap, without excitons, local fields, phonons or spin–orbit coupling", "program": "dft", "known_error": "In our tests on 54 crystals with direct gaps over 1.2 eV, it missed the refractive index measured below the gap by 3% on average, while Abbe numbers were about a quarter too high, and absorption near the edge was often only half the measured."}, "notes": ["Local fields would lower the index and the absorption most for light polarised perpendicular to its layers. In our tests on four layered semiconductors, that index less the one within the layers was 0.2 to 0.6 too high, so a large birefringence may be half the real one, and a small one many times too small or of the wrong sign.", "The onsets share the error of HSE06's gap. In our tests on 150 semiconductors to which it gave 1 to 4 eV, HSE06 missed the measured gap by 0.3 eV on average, and was up to about 1 eV too narrow in ionic ones.", "Coordinates of k are in the reciprocal axes of the conventional cell.", "The remaining notes are on the crystal's structure and ground state.", "The gap in r²SCAN+rVV10 is typically 20 to 30% too narrow, by our tests."], "structure": {"cell": {"a": 4.011, "b": 7.966, "c": 9.972, "alpha": 83.56, "beta": 83.28, "gamma": 84.32}, "sites": [["N", "2i", 0.0224, 0.2136, 0.7972], ["H", "2i", 0.0359, 0.6003, 0.0653], ["H", "2i", 0.0717, 0.909, 0.6873], ["H", "2i", 0.1689, 0.4154, 0.332], ["H", "2i", 0.1951, 0.5907, 0.7535], ["H", "2i", 0.3896, 0.6125, 0.1505], ["H", "2i", 0.3374, 0.7063, 0.5263], ["Cd", "1a", 0, 0, 0], ["C", "2i", 0.0242, 0.508, 0.7216], ["C", "2i", 0.1151, 0.6182, 0.1634], ["C", "2i", 0.1921, 0.2382, 0.6802], ["C", "2i", 0.264, 0.9472, 0.6072], ["C", "2i", 0.3555, 0.1132, 0.5914], ["C", "2i", 0.409, 0.8349, 0.5164], ["O", "2i", 0.2161, 0.4004, 0.6263], ["Br", "2i", 0.4208, 0.188, 0.1024]], "relaxed_in": "r²SCAN+rVV10", "starting_structure": "a measured one from the Crystallography Open Database"}, "values": {"refractive_index_at_long_wavelengths": 1.88, "electronic_permittivity": 3.53, "refractive_index_at_589_nm": 1.94, "refractive_index_at_589_nm_by_polarisation": {"at 37° from a": 1.72, "at 28° from b": 1.92, "at 41° from c": 2.15}, "birefringence_at_long_wavelengths": 0.353, "birefringence_at_589_nm": 0.426, "abbe_number": 18, "onset_of_direct_absorption_at_1_per_μm_eV": 3.72, "onset_above_band_gap_eV": 0.25, "onset_of_direct_absorption_at_10_per_μm_eV": 3.85, "direct_absorption_at_589_nm_per_μm": 0, "efficiency_of_an_ideal_solar_cell_0.5_μm_thick_by_direct_absorption_percent": 0.5}, "ground_state": {"method": "r²SCAN+rVV10", "program": "dft", "energy_above_hull_meV_per_atom": 217, "magnetic_order": "none"}, "notes_on_the_results": {"notes": ["Every transition is moved up by 0.75 eV, which makes the least direct gap 3.65 eV, as in HSE06. The band gap in HSE06 is 3.48 eV, and without phonons nothing is absorbed between the two.", "The transition across r²SCAN+rVV10's least direct gap, at the zone-boundary point k = (0, 0, 0.5), is forbidden or nearly so: its Kane energy 2|p|²/m is under 0.01 eV. The first transition at that point whose mean Kane energy is 1 eV or more lies 0.22 eV higher.", "Some polarisation reaches 1 per μm at 3.70 eV, and at 4.00 eV all of them do, a spread of 0.30 eV. The first polarisation lies at 52° from c and the last at 37° from a, 79° apart.", "Up to 11 eV, the mean ε₂, smoothed, has peaks of 3.1 at 4.1 eV, 2.6 at 5.4 eV, 2.8 at 6.4 eV and 3.5 at 7.6 eV."]}, "run_times": {"this_property": ["HSE06 single point with band energies (31 atoms, 36 k-points, bands at 5 k-points): 26 s on 16 vCPUs (AMD EPYC).", "r²SCAN+rVV10 single point with independent-particle optics, 2 runs (31 atoms, 63 k-points): 17 s (1 k-point for the optics, 44 empty bands) and 2.7 min (76 empty bands) on 16 vCPUs (AMD EPYC).", "Together these used 55 vCPU-minutes."]}}